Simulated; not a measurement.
{"formula": "Ru2Si3", "space_group": "Pbcn", "property": "Seebeck coefficient against doping and temperature", "of": {"carriers": "electrons"}, "method": {"name": "Boltzmann equation at a constant relaxation time, on r²SCAN's bands with spin–orbit coupling", "program": "The DFT code and BoltzTraP2 26.3.1", "known_error": "In our tests on 18 doped crystals with gaps under 1 eV in r²SCAN, it missed 76 measured coefficients by 24 μV/K in the median, and nine in ten by under 100. Our checks add no k-points between the lines that a note describes, so a value can occasionally be off by several times what they show, above all where many bands cross near an edge, as in a supercell."}, "notes": ["In an intermetallic compound of a transition metal, HSE06 can make the gap far too wide.", "Each mass is that of one parabolic band with as many electrons and the same conductivity or Seebeck coefficient. Those are of the electrons alone, and count the undoped crystal's own among them.", "The values without an axis are for grains of all orientations side by side.", "While one sign of carrier conducts, the coefficient depends on how the relaxation time changes with energy, and not on its length. The second set of values has scattering in proportion to the density of states, which in doped crystals missed measurements by more, nearly always falling short, and sometimes had the wrong sign.", "The highest power factor is sought among the dopings of 10¹⁷ to 10²¹ per cm³ that give the coefficient the carriers' own sign, and leave the Fermi level within 0.5 eV of the gap.", "Doping only moves the Fermi level in the static crystal's bands, which is crude at 10²¹ per cm³. Phonon drag and polarons are left out, and whether the crystal can be so doped or so heated isn't calculated.", "The remaining notes are on the crystal's structure and ground state.", "In an intermetallic compound, boride, carbide or silicide of a transition metal, the gap in r²SCAN can be too wide as well as too narrow."], "caution": "Some of these results are doubtful; see the notes after them.", "values": {"net_doping_per_cm3": [1e+18, 1e+19, 1e+20, 1e+21], "seebeck_coefficient_microvolt_per_K": {"300 K": [-564, -367, -181, -44], "600 K": [-610, -452, -258, -83], "900 K": [64, -425, -301, -119]}, "seebeck_coefficient_with_scattering_by_density_of_states_microvolt_per_K": {"300 K": [-516, -320, -138, -20], "600 K": [-282, -398, -209, -44], "900 K": [380, -22, -244, -68]}, "seebeck_coefficient_by_axis_microvolt_per_K": {"a": {"300 K": [-559, -362, -176, -47], "600 K": [-573, -450, -256, -91], "900 K": [207, -380, -312, -145]}, "b": {"300 K": [-558, -361, -175, -22], "600 K": [-492, -436, -241, -53], "900 K": [355, -226, -276, -92]}, "c": {"300 K": [-566, -369, -183, -48], "600 K": [-642, -456, -262, -87], "900 K": [-276, -478, -304, -119]}}, "conductivity_over_relaxation_time_1e18_per_ohm_m_s": {"300 K": [0.025, 0.25, 2.5, 23], "600 K": [0.025, 0.24, 2.4, 21], "900 K": [0.12, 0.24, 2.1, 18]}, "conductivity_over_relaxation_time_by_axis_1e18_per_ohm_m_s": {"a": {"300 K": [0.0078, 0.078, 0.77, 6.8], "600 K": [0.0077, 0.073, 0.72, 6.2], "900 K": [0.055, 0.077, 0.66, 5.8]}, "b": {"300 K": [0.012, 0.12, 1.2, 9.4], "600 K": [0.012, 0.11, 1.1, 7.6], "900 K": [0.15, 0.12, 0.89, 6.4]}, "c": {"300 K": [0.054, 0.54, 5.5, 53], "600 K": [0.055, 0.54, 5.4, 48], "900 K": [0.15, 0.51, 4.9, 42]}}, "undoped_seebeck_coefficient_microvolt_per_K": {"300 K": 650, "600 K": 315, "900 K": 192}, "undoped_seebeck_coefficient_with_scattering_by_density_of_states_microvolt_per_K": {"300 K": 1090, "600 K": 561, "900 K": 379}, "undoped_seebeck_coefficient_by_axis_microvolt_per_K": {"a": {"300 K": 876, "600 K": 452, "900 K": 296}, "b": {"300 K": 1020, "600 K": 550, "900 K": 390}, "c": {"300 K": -87, "600 K": -118, "900 K": -129}}, "undoped_conductivity_over_relaxation_time_1e18_per_ohm_m_s": {"300 K": 6.3e-06, "600 K": 0.0096, "900 K": 0.13}, "undoped_conductivity_over_relaxation_time_by_axis_1e18_per_ohm_m_s": {"a": {"300 K": 3.4e-06, "600 K": 0.005, "900 K": 0.067}, "b": {"300 K": 9.6e-06, "600 K": 0.014, "900 K": 0.19}, "c": {"300 K": 5.9e-06, "600 K": 0.0094, "900 K": 0.14}}, "undoped_carriers_of_each_sign_per_cm3": {"300 K": 54000000000000.0, "600 K": 8.9e+16, "900 K": 1.5e+18}, "fermi_level_above_the_conduction_band_bottom_eV": {"300 K": [-0.1, -0.04, 0.03, 0.2], "600 K": [-0.26, -0.14, -0.01, 0.19], "900 K": [-0.39, -0.27, -0.08, 0.16]}, "conductivity_mass_in_electron_masses": {"300 K": [1.1, 1.1, 1.1, 1.2], "600 K": [1.2, 1.2, 1.2, 1.4], "900 K": [1.3, 1.3, 1.3, 1.6]}, "seebeck_mass_in_electron_masses": {"300 K": [1.7, 1.7, 1.7, 1.5], "600 K": [1.7, 1.7, 1.7, 1.4], "900 K": [1.6, 1.6, 1.6, 1.5]}, "highest_power_factor_over_relaxation_time_1e10_W_per_m_K2_s": {"300 K": 8.9, "600 K": 20, "900 K": 29}, "doping_at_that_power_factor_per_cm3": {"300 K": 3e+20, "600 K": 3e+20, "900 K": 5e+20}, "seebeck_coefficient_at_that_power_factor_microvolt_per_K": {"300 K": -117, "600 K": -160, "900 K": -170}, "gap_of_these_bands_eV": 0.65}, "structure": {"cell": {"a": 11.084, "b": 8.946, "c": 5.536}, "sites": [["Ru", "4c", 0, 0.0399, 0.25], ["Ru", "4c", 0, 0.5761, 0.25], ["Ru", "8d", 0.2456, 0.1877, 0.2372], ["Si", "8d", 0.0739, 0.2062, 0.9428], ["Si", "8d", 0.1328, 0.3972, 0.3964], ["Si", "8d", 0.1792, 0.0631, 0.5869]], "relaxed_in": "r²SCAN", "starting_structure": "a calculated one from the Materials Project"}, "ground_state": {"method": "r²SCAN", "program": "dft", "energy_above_hull_meV_per_atom": 0, "magnetic_order": "none"}, "notes_on_the_results": {"notes": ["The undoped crystal's own electrons and holes change the coefficient by 10 μV/K or more up to 10¹⁸ per cm³ at 600 K and up to 10¹⁹ at 900 K, and the second set's often at heavier doping and lower temperature too. Those values, of which some even have their sign reversed, hang on the gap, and on giving electrons and holes the same relaxation time. HSE06 gives these bands a gap of 1.08 eV.", "The bands have a gap of 0.65 eV, against a gap of 0.66 eV without spin–orbit coupling.", "Within 0.3 eV of their bottom, the conduction bands have minima at Γ (one valley).", "The sums count the calculated bands' states within 1.2 eV of the band edges, with BoltzTraP2's limit on the Fermi function's argument (fd._FD_XMAX) set to 60. For the second set, our script finds the mean squared velocity at each energy in bins of 0.005 meV, on up to eight randomly shifted k-meshes.", "BoltzTraP2 interpolated the bands from 292 k-points that symmetry leaves distinct, and misses further points near the edges by about 2 meV. The crystal's lattice planes lie up to 11.1 Å apart, so each k-point near a band edge was put on a line of 12 across the zone, at right angles to those planes. As a check, the sums were repeated with lines of half as many, and with a Fourier series that is smoother from one line to the next, each time with other random shifts. That changes the given tables of Seebeck coefficients and conductivities by 5% or less, with a coefficient's size taken as at least 86 μV/K and at most 500.", "The undoped values hang on the gap, and the coefficient above all on the assumption that electrons and holes have the same relaxation time. At 300 and 600 K they hold only for a perfect crystal, since a real one's defects can outnumber so few carriers.", "The remaining notes are on the crystal's structure and ground state.", "Learned potentials relaxed some other structures of this formula and put them higher, and DFT didn't calculate them, so one may still be lower."]}, "run_times": {"this_property": ["r²SCAN+SOC single point with band energies, 6 runs (40 atoms, 32 k-points): from 58 s (bands at 9 k-points) to 6.9 min (bands at 71 k-points) on 16 vCPUs, summing to 19 min.", "BoltzTraP2, band interpolation and Boltzmann transport, 3 runs (40 atoms, 26 bands): from 28 s (292 irreducible k-points) to 49 s (214 irreducible k-points) on 4 vCPUs (Intel Xeon), summing to 2.0 min.", "BoltzTraP2, band interpolation and search for valleys (40 atoms, 26 bands, 157 irreducible k-points): 7 s on 4 vCPUs (AMD EPYC).", "Together these used 5.1 vCPU-hours."]}}